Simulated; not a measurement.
{"formula": "BiVO4", "space_group": "I4_1/a", "property": "point defect", "of": {"defect": "interstitial H"}, "method": {"name": "HSE06 supercell at one k-point, with the atoms held where r²SCAN left them after a search in PBEsol, and corrected for its size", "program": "VASP 6.6.1, with our DFT code for the band gap and the permittivities, and pydefect 0.10.1 for the correction", "known_error": "This sort of defect wasn't checked systematically, but donors' levels deeper than 0.1 eV were 0.3 eV from measured ones on average, and anion vacancies' 0.5 eV."}, "notes": ["Charges from +1 to −1 were calculated, in a supercell of 60 atoms whose images lie 10.0 Å apart. There, at one mean-value k-point, away from Γ, VASP relaxed twelve defect structures with PBEsol, and then, with r²SCAN, the best at each charge that the defect held. A relaxation stops, often at its first step in the second functional, once it is predicted to gain under 4 meV more in the first or 8 meV in the second, and that gain is counted. One that runs out of steps may have up to 50 meV left. The size correction (after Kumagai and Oba) uses a static permittivity of 67 to 90 by axis.", "Only its likeliest places were calculated, so a lower one may have been missed. Only the nearest neighbours are listed, so longer bonds may be left out.", "In such a compound of Bi and V, HSE06's gap may be too wide as well as too narrow, and the levels' depths err with it.", "The remaining notes are on the crystal's structure and ground state.", "With spin–orbit coupling a gap in r²SCAN is usually too narrow, so it needn't be nearer the real one than the gap without."], "structure": {"origin_choice": 2, "cell": {"a": 5.121, "c": 11.621}, "sites": [["Bi", "4a", 0, 0.25, 0.125], ["V", "4b", 0, 0.25, 0.625], ["O", "16f", 0.1391, 0.0011, 0.7037]], "relaxed_in": "r²SCAN", "starting_structure": "a calculated one from the Materials Project"}, "values": {"host_band_gap_eV": 3.29, "stable_charges": [1, 0], "transition_levels": [{"charges": "+1/0", "above_valence_band_eV": 2.09, "below_conduction_band_eV": 1.2}]}, "ground_state": {"method": "r²SCAN", "program": "our DFT code", "energy_above_hull_meV_per_atom": 0, "magnetic_order": "none"}, "notes_on_the_results": {"notes": ["VASP then ran HSE06 on two of the defect's structures and on the perfect cell, with the atoms held. Those are the states that were stable in r²SCAN or might become so, and the hybrid hasn't tested any other charge. The valence-band top is the perfect cell's highest level, moved by r²SCAN's step from its k-point to the true top, and the gap of 3.3 eV is HSE06's by our DFT code. These values leave out spin–orbit coupling, which narrows the ground state's gap by 0.14 eV.", "As the Fermi level rises through the gap, the defect's charge goes from +1 to 0. (+1/0) lies 2.09 eV above the valence-band top and 1.20 eV below the conduction-band bottom. No negative state was found to be stable in the gap.", "Counting from the valence-band top, the study from r²SCAN's energies, in the same gap, has (+1/0) at 2.43 eV.", "At a charge of +1, it has 1 O at 1.05 Å. At a charge of 0, with one unpaired electron and 87% of the atoms' spin on one V, it has 1 O at 1.00 Å.", "The remaining notes are on the crystal's structure and ground state.", "The crystal's relaxation began in space group C2/c with 12 atoms in the primitive cell, and ended within 0.03 Å of the higher symmetry of space group I4_1/a.", "Without spin–orbit coupling, a wide gap in r²SCAN of an oxide of Bi is typically within about 10% of the measured edge of absorption."]}, "run_times": {"this_property": ["Our DFT code, r²SCAN single point, 2 runs (12 atoms): 6 s (75 k-points) and 16 s (256 k-points) on 4 vCPUs (AMD EPYC).", "Our DFT code, r²SCAN single point with band energies (12 atoms, 75 k-points, bands at 125 k-points): 9 s on 16 vCPUs (AMD EPYC).", "Our DFT code, r²SCAN single point with band energies (12 atoms, 128 k-points, bands at 4 k-points): 12 s on 4 vCPUs (AMD EPYC).", "Our DFT code, HSE06 single point with band energies (12 atoms, 75 k-points, bands at 7 k-points): 92 s on 16 vCPUs (AMD EPYC).", "Our DFT code, r²SCAN DFPT Γ-point phonons, permittivity and Born charges with their ground state (12 atoms, 96 k-points, further k-points of its own for the field's response): 28 s on 16 vCPUs (AMD EPYC).", "Our DFT code, r²SCAN DFPT Γ-point phonons with their ground state (12 atoms, 384 k-points): 54 s on 16 vCPUs (AMD EPYC).", "pydefect, finite-size charge corrections, 13 runs: 2 to 3 s each on 4 vCPUs (AMD EPYC), summing to 29 s.", "Its runs, timed or not, include those on the perfect crystal, and the semilocal search for the defect's structures."]}}